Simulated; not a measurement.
{"formula": "MgZn11Ga", "space_group": "C2/m", "property": "orbital make-up of the electronic states", "method": {"name": "r²SCAN, with Löwdin's projections of the states", "program": "our DFT code", "known_error": "In our tests on 61 crystals, our DFT code and VASP agreed within 0.05 eV on a centre and 1 point on a share nine times in ten, but another choice of orbitals often changes a share by 10 to 60% of itself, and typically moves a centre by 0.1 eV, or by 0.3 for an early metal's d and 0.7 for a metal's p."}, "notes": ["Our DFT code projects the states on free atoms' orbitals, made orthogonal by Löwdin's method, and our own script averages over energy, so counts and shares are approximate.", "A shell's centre is the mean energy of the middle 80% of its filled states, over all its element's atoms, and its marks are the means around their 10% and 90% points. Its count includes its share of the bonds, so a formally empty shell has one too.", "In our tests against measurement (in arXiv:1505.05245 and arXiv:2007.11150), r²SCAN put the d states of Zn and Cd 1.6 to 3.2 eV too high.", "Energies are from the Fermi level, and states are counted down to −17 eV. A shell may have gaps between its marks, so its centre is a mean and needn't be a level. Weight in a distant band can pull a mark far out, and the centre too.", "Densities of states are of both spins, and are converged to about 5%, except beside narrow peaks and in dips. Those at the Fermi level are averaged over about 0.1 eV, so beside a steep edge they take in its tail."], "caution": "Some of these results are doubtful; see the notes after them.", "structure": {"cell": {"a": 5.189, "b": 12.301, "c": 6.704, "beta": 112.18}, "sites": [["Mg", "2a", 0, 0, 0], ["Zn", "2c", 0, 0, 0.5], ["Zn", "4e", 0.25, 0.25, 0], ["Zn", "8j", 0.1119, 0.3908, 0.2157], ["Zn", "8j", 0.1628, 0.1778, 0.3513], ["Ga", "2d", 0, 0.5, 0.5]], "relaxed_in": "r²SCAN", "starting_structure": "a calculated one from the Alexandria database"}, "values": {"filled_shells": {"Zn 3d": {"electrons_per_atom": 10.0, "centre_eV": -7.99, "lower_mark_eV": -8.7, "upper_mark_eV": -7.4}, "Ga 4s": {"electrons_per_atom": 1.6, "centre_eV": -7.32, "lower_mark_eV": -10.7, "upper_mark_eV": -2.0}, "Ga 4p": {"electrons_per_atom": 3.7, "centre_eV": -4.29, "lower_mark_eV": -8.6, "upper_mark_eV": -1.1}}, "states_at_the_fermi_level_per_eV_per_atom": 0.24, "mean_states_per_eV_per_atom_in_ranges_from_the_fermi_level": {"−1.5 to 0 eV": 0.26, "−0.3 to 0 eV": 0.25, "0 to 0.3 eV": 0.24, "0 to 1.5 eV": 0.26}, "shares_at_the_fermi_level_percent": {"Ga 4p": 9, "Zn 3d": 2, "Ga 4s": 2, "the rest": 87}, "states_at_the_fermi_level_per_eV_per_atom_of_its_element": {"Zn 3d": 0.007, "Ga 4s": 0.059, "Ga 4p": 0.28}}, "ground_state": {"method": "r²SCAN", "program": "our DFT code", "energy_above_hull_meV_per_atom": 61, "magnetic_order": "none"}, "notes_on_the_results": {"notes": ["Within 1.5 eV of the Fermi level the density of states, per eV and atom and averaged over about 0.1 eV, is highest (0.33) at −0.70 eV. Within 1.5 eV of the Fermi level it is lowest (0.20) at −1.40 eV.", "The rest of the states lies in shells that aren't named, such as most elements' outer s, or in no orbital, as between the atoms. At the Fermi level it is so large that the named shells are a poor description. Most metals' empty p shells aren't projected on, so their neighbours' counts and shares take in part of that weight."]}, "run_times": {"this_property": ["Our DFT code, r²SCAN single point with density of states (13 atoms, 384 k-points, 2,475-point k-mesh for the density of states): 74 s on 16 vCPUs (AMD EPYC)."]}}